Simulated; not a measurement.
{"formula": "KHgRuBr6", "space_group": "P312", "property": "relaxed structure and formation energy", "method": {"name": "r²SCAN+rVV10", "program": "dft"}, "notes": ["A learned potential took the relaxation's first steps, and DFT finished it. No distortion of lower symmetry was looked for, except any that an order of spins or orbitals brings, so the crystal may be unstable against one.", "The values with spin–orbit coupling rest on a further run, with no atom moved and the spins started along c. All the others leave it out.", "The hull is built from a list of measured and predicted phases of these elements, in the same method. Most of those were relaxed by a learned potential and then loosely by DFT, which in a few left the potential's cell as it was.", "In our tests the cohesive energies of 22 transition metals missed by 0.4 eV per atom on average, and a compound carries its elements' errors in proportion.", "The formation energy is relative to bcc K, solid Hg, hcp Ru and solid Br₂.", "Our list of phases has no other structure of this formula, so none was compared.", "Its gap is called direct or indirect in the zone of the magnetic cell, which is twice as large as the crystal's primitive cell and folds its bands.", "Without a U, the gap in r²SCAN+rVV10 of a compound with moments on an open d shell can be several times too narrow.", "The magnetic orders were compared without spin–orbit coupling, which is strong on Ru, and can change which is lowest.", "r²SCAN+rVV10 can choose the wrong magnetic order, or give one to a crystal that really has none."], "structure": {"cell": {"a": 6.978, "c": 6.809}, "sites": [["K", "1a", 0, 0, 0], ["Hg", "1d", "1/3", "2/3", 0.5], ["Ru", "1f", "2/3", "1/3", 0.5], ["Br", "6l", 0.3782, 0.0344, 0.2881]], "relaxed_in": "r²SCAN+rVV10", "before_relaxation": {"source": "a calculated one from the Alexandria database", "space_group": "P312", "cell": {"a": 7.128, "c": 7.045}, "sites": [["K", "1a", 0, 0, 0], ["Hg", "1d", "1/3", "2/3", 0.5], ["Ru", "1f", "2/3", "1/3", 0.5], ["Br", "6l", 0.3857, 0.039, 0.2931]]}}, "values": {"formation_energy_eV_per_atom": -0.757, "energy_above_hull_meV_per_atom": 54, "cohesive_energy_eV_per_atom": 2.67, "band_gap_eV": 0.37, "gap_is_direct": true, "least_direct_gap_eV": 0.37, "density_g_per_cm3": 4.74, "volume_Å3_per_atom": 31.9, "magnetic_order": "antiferromagnetic", "kind_of_order_is_decided_in_this_method": true, "net_moment_μB_per_formula_unit": 0.0, "formation_energy_with_spin_orbit_eV_per_atom": -0.753, "band_gap_with_spin_orbit_eV": 0.35, "dimensions_of_bonding": 3, "is_polar": false, "nearest_neighbours_Å": {"Ru–Br": 2.51, "Hg–Br": 2.82, "K–Br": 3.2}, "neighbours": {"K": "6 Br at 3.20 Å [KBr₆ octahedron, angles 86 to 99°]", "Hg": "6 Br at 2.82 Å [HgBr₆ octahedron, angles 76 to 96°]", "Ru": "6 Br at 2.51 Å [RuBr₆ octahedron]", "Br": "1 Ru at 2.51 Å, 1 Hg at 2.82 Å (Ru–Br–Hg 98°) and 1 K at 3.20 Å"}, "lowest_mixture_of_other_formulas": [{"formula": "KHgBr3", "space_group": "Pnma", "share_of_atoms": 0.556, "formation_energy_eV_per_atom": -1.136, "structure_is_by_analogy": true}, {"formula": "RuBr3", "space_group": "Pmmn", "share_of_atoms": 0.444, "formation_energy_eV_per_atom": -0.405, "structure_is_from": "the Materials Project"}], "energy_above_that_mixture_meV_per_atom": 54}, "notes_on_the_results": {"notes": ["Through its 6 Br, Hg shares edges with 3 Ru. Through its 6 Br, Ru shares edges with 3 Hg. That count leaves out K.", "Spin–orbit coupling changes the gap by at most a third, and on average narrows the direct gaps by under a third of the least one, so the bands are taken not to be inverted by it."], "on_the_method": {"known_error": "On compounds with a large volume per atom in our tests, it missed measured formation enthalpies by 0.06 eV per atom and volumes by 1.7% on average. Its competing phases and elements may have used any of our builds. Put on one zero, their energies agreed within 0.13 meV per atom in nine of ten, but about one magnetic run in fifty ended in another state."}}, "run_times": {"relaxation_and_ground_state": ["The learned potential PET-MAD, first guess at the structure, which DFT may not use (9 atoms): 15 s on 4 vCPUs (AMD EPYC).", "r²SCAN+rVV10 single point, 4 runs (9 atoms): from 12 s (5×5×5 k-mesh, light settings) to 29 s (150 k-points, spin-polarised, light settings) on 4 vCPUs (Intel Xeon), summing to 88 s.", "r²SCAN+rVV10 single point, 8 runs (spin-polarised): from 10 s (9 atoms, 180 k-points, light settings) to 92 s (18 atoms, 192 k-points) on 16 vCPUs (Intel Xeon), summing to 4.4 min.", "r²SCAN+rVV10 relaxation (9 atoms, 150 k-points, spin-polarised, 7 steps): 23 s on 16 vCPUs (Intel Xeon).", "r²SCAN+rVV10 single point with band energies, 4 runs (18 atoms, spin-polarised): from 30 s (24 k-points, bands at 10 k-points) to 2.8 min (192 k-points, bands at 42 k-points) on 16 vCPUs (Intel Xeon), summing to 7.5 min.", "r²SCAN+rVV10+SOC single point with band energies, 2 runs (18 atoms, 24 k-points): 79 s (with a search for the band edges over many further k-points) and 80 s (bands at 10 k-points) on 16 vCPUs (Intel Xeon).", "Together these used 4.1 vCPU-hours."]}}